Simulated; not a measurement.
{"formula": "Ce2UN4", "space_group": "Pbam", "property": "plasma frequency and Fermi velocity", "method": {"name": "r²SCAN", "program": "The DFT code and BoltzTraP2 26.3.1", "known_error": "In our tests on 28 metals, its plasma frequencies missed the measured ones by 13% in the median and were mostly too high, most of all in the magnets Fe and FeSn, at 1.7 and 2.6 times the measured."}, "notes": ["BoltzTraP2 interpolated the bands from 440 irreducible k-points. The sums over the Fermi surface are at 300 K, without spin–orbit coupling. The plasma frequency is Drude's, unscreened. All electrons are taken to have one mean free path λ, which isn't calculated. Correlations that make electrons heavier are left out.", "In reality an actinide's 5f bands are much changed by spin–orbit coupling and by correlation, which are left out, so these figures are only a rough guide wherever those bands reach the Fermi level.", "These are the figures of the magnetic order that is given, and can change much with that order.", "Where Ce's 4f states lie at the Fermi level, their correlation can make the real velocity and plasma frequency far lower.", "The remaining notes are on the crystal's structure and ground state.", "r²SCAN leaves the 4f electron of trivalent Ce at the Fermi level, which can make an insulator a metal. A partly filled 4f shell has several states in r²SCAN, and a calculation can end in one that is up to 0.1 eV per atom above the lowest.", "A partly filled 5f shell has several states in r²SCAN, and a calculation can end in one that is up to 0.1 eV per atom above the lowest, with another gap and another ranking of the magnetic orders. In our tests, r²SCAN's volumes for metals with moments on uranium ran from 4% too small to 7% too large. In our tests against measurement, r²SCAN bound U₂N₃ too strongly, by 0.12 to 0.15 eV per atom, though it had UN's formation energy right.", "DFT can miss strong correlation in the 5f bands of uranium, so the real states at the Fermi level may be quite different.", "r²SCAN can give a metal moments that are too large, or that the real one lacks, and can choose the wrong order."], "caution": "The crystal's structure or ground state is in some doubt; see the notes after the results.", "structure": {"cell": {"a": 5.94, "b": 10.166, "c": 3.576}, "sites": [["Ce", "4g", 0.0594, 0.3243, 0], ["U", "2b", 0, 0, 0.5], ["N", "4g", 0.2313, 0.042, 0], ["N", "4h", 0.1485, 0.8123, 0.5]], "relaxed_in": "r²SCAN", "starting_structure": "a calculated one from the Alexandria database"}, "values": {"plasma_frequency_eV": 0.97, "rms_fermi_velocity_1e5_m_per_s": 0.82, "resistivity_times_mean_free_path_1e-16_ohm_m2": 45.0, "lowest_plasma_frequency_eV": 0.69, "highest_plasma_frequency_eV": 1.34, "resistivity_times_mean_free_path_along_best_axis_1e-16_ohm_m2": 24.2, "resistivity_times_mean_free_path_along_worst_axis_1e-16_ohm_m2": 87.0, "spin_polarisation_of_current_percent": 100}, "ground_state": {"method": "r²SCAN", "program": "dft", "energy_above_hull_meV_per_atom": 0, "magnetic_order": "ferromagnetic"}, "notes_on_the_results": {"notes": ["The plasma frequency is 1.34 eV along c, 0.75 along a and 0.69 along b, with a root mean square of 0.97.", "The resistivity times λ is 24.2 × 10⁻¹⁶ Ω m² along c, 72.2 along a and 87.0 along b, with a harmonic mean of 45.0.", "The mean plasma frequency is 0.97 eV for the majority spin and 0.00 eV for the minority spin, which add in squares. In these sums the two spins have 0.83 and 0.00 states per eV and atom. With one relaxation time, the current's spin polarisation is 100%, in favour of the majority spin.", "The remaining notes are on the crystal's structure and ground state.", "The ground state's moments on uranium are the spins alone, without the orbital moments that spin–orbit coupling brings. The real moments on uranium, and their order, may be quite different, and in many such metals they vanish."]}, "run_times": {"this_property": ["r²SCAN single point with band energies, 5 runs (14 atoms, 480 k-points, spin-polarised): from 60 s (bands at 320 k-points) to 1.7 min (bands at 440 k-points) on 16 vCPUs (Intel Xeon), summing to 6.1 min.", "BoltzTraP2, band interpolation and Boltzmann transport, 3 runs (14 atoms, 10 bands): from 6 s (177 irreducible k-points) to 8 s (78 irreducible k-points) on 4 vCPUs, summing to 20 s.", "Together these used 99 vCPU-minutes."]}}